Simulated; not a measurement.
{"formula": "Ba2MgIn7", "space_group": "P-4m2", "property": "surface energy and work function", "of": {"face": "(1 1 2)", "termination": "2 In, with Ba2MgIn3 at 0.70 Å beneath it as cut"}, "method": {"name": "r²SCAN on a slab", "program": "dft", "known_error": "In our r²SCAN tests, work functions were 0.2 eV too low on average and up to 0.7 (37 faces of 16 crystals), and five elements' mean surface energies within 21% of measurement; compounds' are untested."}, "notes": ["The surface stress is rough: in our test on one face of a metal, it went from 0.8 to 1.9 N/m with the mesh and the thickness.", "The cut breaks 14.2 Ba–In (3.73 to 3.98 Å), 8.1 In–In (2.96 to 3.47 Å), 4.1 Mg–In (2.96 to 3.47 Å) and 2.0 Ba–Mg (3.98 Å) bonds per nm², for the two new faces together.", "The slab is bare and stoichiometric. A learned potential (PET-OMat) chose its cut and starting positions, from which r²SCAN relaxed it. A reconstruction may have been missed, and no other thickness was tried."], "values": {"surface_energy_J_per_m2": 0.57, "work_function_eV": 3.64, "tensile_surface_stress_averaged_over_directions_N_per_m": 1.1, "outer_atoms_move_out_from_slab_middle_A": {"In": -0.16}}, "structure": {"cell": {"a": 4.91, "c": 12.354}, "sites": [["Ba", "2g", 0, 0.5, 0.2531], ["Mg", "1a", 0, 0, 0], ["In", "1b", 0.5, 0.5, 0], ["In", "1c", 0.5, 0.5, 0.5], ["In", "1d", 0, 0, 0.5], ["In", "2g", 0, 0.5, 0.6359], ["In", "2g", 0, 0.5, 0.8661]], "relaxed_in": "r²SCAN", "starting_structure": "a calculated one from the Alexandria database", "slab": {"atoms": 40, "thickness_A": 12.1, "surface_cell": {"a": 6.94, "b": 14.17, "gamma": 90.0}}}, "ground_state": {"method": "r²SCAN", "program": "dft", "energy_above_hull_meV_per_atom": 2, "magnetic_order": "none"}, "run_times": {"this_property": ["The learned potential PET-OMat, first guess at the structure, which DFT may not use (10 atoms): 11 s on 4 vCPUs (Intel Xeon).", "The learned potential PET-OMat, screening and relaxations of candidate slabs, 3 runs (at most 112 atoms): from 28 s (1 face) to 3.6 min (12 faces) on 16 vCPUs (Intel Xeon), summing to 4.6 min.", "r²SCAN relaxation in a fixed cell, 4 runs (cell with vacuum): from 12 s (10 atoms, 64 k-points, 5 steps) to 95 s (40 atoms, 18 k-points, 6 steps) on 16 vCPUs (AMD EPYC), summing to 3.0 min.", "r²SCAN single point, 7 runs: from 16 s (10 atoms, 726 k-points) to 67 s (40 atoms, 32 k-points, cell with vacuum) on 16 vCPUs, summing to 4.5 min.", "r²SCAN single point (10 atoms, 121 k-points, cell with vacuum): 45 s on 4 vCPUs (Intel Xeon).", "Together these used 3.3 vCPU-hours.", "These runs were for 4 cuts of its faces together."]}}